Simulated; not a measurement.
{"formula": "Fe5Co", "space_group": "P4/mmm", "property": "Bader charges", "method": {"name": "r²SCAN, with Bader's analysis of the density", "program": "our DFT code", "known_error": "In our tests on over 100 crystals, our DFT code's and VASP's mean charges of an element differed by 0.01 e in the median, and by about 0.3 e at most, in perchlorates, where our DFT code's match a calculation with all the electrons."}, "notes": ["Sites are numbered by element in the order of the structure's list, and are given only where an element's atoms differ by 0.05 e or more.", "A Bader charge is not an oxidation state: in a salt it's usually smaller, and in an alloy it also counts how the atoms share the space.", "Our own script averages the atoms' charges, and gives any maximum of the density on a bond between two like atoms of a non-metal or metalloid to those atoms.", "Electrons between the atoms, as in an electride, count as an atom's unless the density has a maximum there.", "The remaining notes are on the crystal's structure and ground state.", "r²SCAN puts the magnetic metals Cr, Fe and Co too low in energy beside many of their compounds, so one that has been made can seem unstable, most of all where that element is among its competing phases.", "r²SCAN can give a metal moments that are too large, or that the real one lacks, and can choose the wrong order."], "structure": {"cell": {"a": 2.839, "c": 8.613}, "sites": [["Fe", "1a", 0, 0, 0], ["Fe", "2g", 0, 0, 0.3374], ["Fe", "2h", 0.5, 0.5, 0.1666], ["Co", "1d", 0.5, 0.5, 0.5]], "relaxed_in": "r²SCAN", "starting_structure": "a calculated one from the Alexandria database"}, "values": {"mean_charges_e": {"Fe": 0.05, "Co": -0.26}, "charges_of_unlike_sites_e": {"Fe1": 0.0, "Fe2": 0.13, "Fe3": 0.0}, "mean_basin_volumes_Å3": {"Fe": 11.5, "Co": 11.9}}, "ground_state": {"method": "r²SCAN", "program": "our DFT code", "energy_above_hull_meV_per_atom": 1, "magnetic_order": "ferromagnetic"}, "run_times": {"this_property": ["Our DFT code, r²SCAN single point with Bader charges (6 atoms, 1,152 k-points, spin-polarised): 50 s on 4 vCPUs (AMD EPYC)."]}}